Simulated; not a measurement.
{"formula": "In3GaF6", "space_group": "Fm-3m", "property": "spin–orbit splittings at the band edges", "method": {"name": "r²SCAN with spin–orbit coupling", "program": "dft", "known_error": "In our tests on 11 semiconductors with no atom heavier than tellurium, r²SCAN's split-off energies were typically 5% under the measured ones (in Carrier and Wei, arXiv:cond-mat/0403409), while its gaps are usually too narrow, and its spin splittings have had only one test against measurement (Sakano et al., arXiv:1205.3005)."}, "notes": ["The bands, and so the gap, were made self-consistent with spin–orbit coupling, with no atom moved.", "The crystal has an inversion, which with time reversal keeps every level twofold, so no band's spins are split.", "The remaining notes are on the crystal's structure and ground state.", "The gap of a halide in r²SCAN is typically 25 to 35% too narrow, by our tests."], "values": {"r²SCAN_gap_without_the_coupling_eV": 2.32, "r²SCAN_gap_with_the_coupling_eV": 2.3, "valence_top_at": "W", "conduction_bottom_at": "W", "valence_spin_splitting_meV": 0, "valence_spin_splitting_coefficient_α_eV_Å": 0, "conduction_spin_splitting_meV": 0, "conduction_spin_splitting_coefficient_α_eV_Å": 0}, "structure": {"cell": {"a": 8.901}, "sites": [["In", "4a", 0, 0, 0], ["In", "8c", 0.25, 0.25, 0.25], ["Ga", "4b", 0.5, 0.5, 0.5], ["F", "24e", 0.287, 0, 0]], "relaxed_in": "r²SCAN", "starting_structure": "a calculated one from the Open Quantum Materials Database"}, "ground_state": {"method": "r²SCAN", "program": "dft", "energy_above_hull_meV_per_atom": 102, "magnetic_order": "none"}, "notes_on_the_results": {"notes": ["Without the coupling, neither edge is a threefold level that lies clear of the other bands, so no split-off energy is given."]}, "run_times": {"this_property": ["r²SCAN+SOC single point with band energies (10 atoms, 4×4×4 k-mesh, with a search for the band edges over many further k-points): 6 s on 16 vCPUs (AMD EPYC)."]}}